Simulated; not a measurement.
{"formula": "Y3Mg3Cu2Ga", "space_group": "P-62m", "property": "orbital make-up of the electronic states", "method": {"name": "r²SCAN, with Löwdin's projections of the states", "program": "our DFT code", "known_error": "In our tests on 61 crystals, our DFT code and VASP agreed within 0.05 eV on a centre and 1 point on a share nine times in ten, but another choice of orbitals often changes a share by 10 to 60% of itself, and typically moves a centre by 0.1 eV, or by 0.3 for an early metal's d and 0.7 for a metal's p."}, "notes": ["Our DFT code projects the states on free atoms' orbitals, made orthogonal by Löwdin's method, and our own script averages over energy, so counts and shares are approximate.", "A shell's centre is the mean energy of the middle 80% of its filled states, over all its element's atoms, and its marks are the means around their 10% and 90% points. Its count includes its share of the bonds, so a formally empty shell has one too.", "Energies are from the Fermi level, and states are counted down to −12 eV, or −17 for Y 4d, Ga 4s and Ga 4p. A shell may have gaps between its marks, so its centre is a mean and needn't be a level. Weight in a distant band can pull a mark far out, and the centre too.", "Densities of states are of both spins, and are converged to about 5%, except beside narrow peaks and in dips. Those at the Fermi level are averaged over about 0.1 eV, so beside a steep edge they take in its tail.", "The rest of the states lies in shells that aren't named, such as most elements' outer s, or in no orbital, as between the atoms. Most metals' empty p shells aren't projected on, so their neighbours' counts and shares take in part of that weight.", "The d shell of Y is wide enough to take in part of the neighbours' states, so its weight in the filled states and at the Fermi level can be too high."], "structure": {"cell": {"a": 7.451, "c": 4.095}, "sites": [["Y", "3f", 0.4166, 0, 0], ["Mg", "3g", 0.7533, 0, 0.5], ["Cu", "2d", "1/3", "2/3", 0.5], ["Ga", "1a", 0, 0, 0]], "relaxed_in": "r²SCAN", "starting_structure": "a calculated one from the Open Quantum Materials Database"}, "values": {"filled_shells": {"Y 4d": {"electrons_per_atom": 2.3, "centre_eV": -1.65, "lower_mark_eV": -3.9, "upper_mark_eV": -0.2}, "Cu 3d": {"electrons_per_atom": 9.7, "centre_eV": -3.09, "lower_mark_eV": -3.3, "upper_mark_eV": -2.8}, "Ga 4s": {"electrons_per_atom": 1.5, "centre_eV": -6.55, "lower_mark_eV": -7.9, "upper_mark_eV": -2.7}, "Ga 4p": {"electrons_per_atom": 3.4, "centre_eV": -2.14, "lower_mark_eV": -4.4, "upper_mark_eV": -0.4}}, "states_at_the_fermi_level_per_eV_per_atom": 0.68, "mean_states_per_eV_per_atom_in_ranges_from_the_fermi_level": {"−1.5 to 0 eV": 0.59, "−0.3 to 0 eV": 0.61, "0 to 0.3 eV": 0.74, "0 to 1.5 eV": 0.63}, "shares_at_the_fermi_level_percent": {"Y 4d": 53, "Ga 4p": 13, "Cu 3d": 2, "the rest": 31}, "states_at_the_fermi_level_per_eV_per_atom_of_its_element": {"Y 4d": 1.08, "Cu 3d": 0.076, "Ga 4s": 0.013, "Ga 4p": 0.77}}, "ground_state": {"method": "r²SCAN", "program": "our DFT code", "energy_above_hull_meV_per_atom": 61, "magnetic_order": "none"}, "notes_on_the_results": {"notes": ["Within 1.5 eV of the Fermi level the density of states, per eV and atom and averaged over about 0.1 eV, is highest (0.90) at −0.40 eV. It stays above half of that from −0.83 to +0.38 eV. Within 1.5 eV of the Fermi level it is lowest (0.33) at the lower end of that range."]}, "run_times": {"this_property": ["Our DFT code, r²SCAN single point with density of states (9 atoms, 324 k-points, 1,600-point k-mesh for the density of states): 23 s on 16 vCPUs (AMD EPYC)."]}}